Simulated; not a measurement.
{"formula": "LuPuO4", "space_group": "P4/mmm", "property": "refractive index and optical absorption", "method": {"name": "r²SCAN by independent particles, moved to HSE06's gap, without excitons, local fields, phonons or spin–orbit coupling", "program": "dft", "known_error": "We have no test on magnets, and in our tests on 54 other crystals with direct gaps over 1.2 eV, it missed the refractive index measured below the gap by 3% on average."}, "notes": ["Spin–orbit coupling, which is left out, splits a partly filled f shell, and may change the gap and this spectrum markedly.", "r²SCAN puts lutetium's filled 4f level too high, so it may form the valence top here or mix into it, where a real crystal's doesn't.", "The onsets share the error of HSE06's gap. We have no test on such magnets, and in our tests on four magnetic dioxides of actinides HSE06 missed the measured gap by 0.3 eV on average.", "The remaining notes are on the crystal's structure and ground state.", "A partly filled 5f shell has several states in r²SCAN, and a calculation can end in one that is up to 0.1 eV per atom above the lowest, with another gap and another ranking of the magnetic orders.", "r²SCAN puts the filled 5f levels of plutonium too high and the empty ones too low, so the real gap may be much wider than r²SCAN's, as it was by 1.5 to 2 eV in our tests of three dioxides.", "r²SCAN can choose the wrong magnetic order, or give one to a crystal that really has none."], "caution": "Some of these results are doubtful; see the notes after them.", "values": {"refractive_index_at_long_wavelengths": 2.55, "electronic_permittivity": 6.51, "refractive_index_at_589_nm": 3.17, "refractive_index_at_589_nm_by_polarisation": {"across c": 3.35, "along c": 2.76}, "birefringence_at_long_wavelengths": 0.171, "birefringence_at_589_nm": 0.592, "abbe_number": null, "onset_of_direct_absorption_at_1_per_μm_eV": 1.81, "onset_above_band_gap_eV": 0.48, "onset_of_direct_absorption_at_10_per_μm_eV": 2.13, "direct_absorption_at_589_nm_per_μm": 8.0, "efficiency_of_an_ideal_solar_cell_0.5_μm_thick_by_direct_absorption_percent": 19.4}, "structure": {"cell": {"a": 3.722, "c": 5.264}, "sites": [["Lu", "1a", 0, 0, 0], ["Pu", "1d", 0.5, 0.5, 0.5], ["O", "4i", 0, 0.5, 0.2576]], "relaxed_in": "r²SCAN", "starting_structure": "a calculated one, made by putting other elements into a structure from the Materials Project or the Crystallography Open Database and relaxing it with the learned potential PET-OMat"}, "ground_state": {"method": "r²SCAN", "program": "dft", "energy_above_hull_meV_per_atom": 0, "magnetic_order": "ferromagnetic", "kind_of_order_is_decided_in_this_method": false}, "notes_on_the_results": {"notes": ["Every transition is moved up by 1.02 eV, which makes the least direct gap 1.57 eV, as in HSE06. The band gap in HSE06 is 1.33 eV, and without phonons nothing is absorbed between the two.", "The transition across r²SCAN's least direct gap, at M, is forbidden or nearly so: its Kane energy 2|p|²/m is under 0.01 eV. The first transition at that point whose mean Kane energy is 1 eV or more lies 1.74 eV higher.", "Some polarisation reaches 1 per μm at 1.77 eV, and at 1.89 eV all of them do, a spread of 0.13 eV. By axis, it is first reached at 1.77 eV across c and 1.89 eV along c.", "Up to 9 eV, the mean ε₂, smoothed by 0.1 eV, has 5 peaks, of which the lowest in energy and the most prominent are 3.4 at 2.3 eV, 5.5 at 3.4 eV, 5.2 at 5.4 eV and 3.2 at 7.8 eV.", "Light of 589 nm lies above the direct gap, so the index there is the real part of a complex one, which we haven't tested and which can change fast with the wavelength. The mean index doesn't rise from 656 nm to 486, where it is 2.93 and 2.68, so it has no Abbe number.", "Sunlight (AM1.5G) offers 35.3 mA/cm² above the band gap of 1.33 eV, of which a film 500 nm thick on a mirror, with no reflection at its front, absorbs 20.6 by direct transitions. With only the radiative loss of a perfect absorber with that gap, a film's efficiency would be 19.4%. That is as uncertain as the absorption near the edge.", "The shift exceeds the gap that it corrects, so the strength of the absorption near the edge is uncertain. Where that absorption is strong, the index is uncertain too, even at long wavelengths. In a magnet one shift for all transitions is crude, and those within an ion's own shell, which colour many such crystals, are missing. With Pu, spin–orbit coupling could lower the edge by anything from almost nothing to about 1.2 eV, and no value from this spectrum is corrected for that. If p, d or f levels of Pu form a band edge, spin–orbit coupling mixes them, which can brighten a weak or forbidden transition, though not one that parity forbids, and can shrink the spread between polarisations. r²SCAN misplaces the f levels of Pu, so the transitions from or to them are unreliable.", "The remaining notes are on the crystal's structure and ground state.", "The ground state's moments on plutonium are the spins alone, without the orbital moments that spin–orbit coupling brings. The real moments on plutonium, and their order, may be quite different, or they may vanish.", "The magnetic order is undecided, since the lowest states are too close to rank with confidence.", "The gap depends on the order: in r²SCAN and on the same k-points, another state, with opposed spins and no net moment, has a gap that is 0.17 eV wider."]}, "run_times": {"this_property": ["HSE06 single point with band energies, 2 runs (6 atoms, 108 k-points, bands at 4 k-points, spin-polarised): 64 to 73 s each on 16 vCPUs (Intel Xeon).", "PBEsol+U single point, 2 runs (6 atoms, 32 k-points, spin-polarised): 8 to 38 s each on 4 vCPUs (Intel Xeon).", "PBEsol+U search for the lowest filling of the orbitals (6 atoms, 32 k-points, spin-polarised, light settings): 38 s on 4 vCPUs (Intel Xeon).", "r²SCAN single point with independent-particle optics, 2 runs (6 atoms, 512 k-points, spin-polarised): 57 s (1 k-point for the optics, 26 empty bands) and 6.6 min (35 empty bands, k·p interpolation between the k-points) on 4 vCPUs (Intel Xeon).", "Together these used 72 vCPU-minutes."]}}